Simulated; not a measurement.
{"formula": "Cu14AlSi", "space_group": "Amm2", "property": "relaxed structure and formation energy", "method": {"name": "r²SCAN", "program": "dft", "known_error": "On alloys and other crystals with few anions or none in our tests, it missed measured formation enthalpies by 0.05 eV per atom and volumes by 1.5% on average. Its competing phases and elements may have used any of our builds. Put on one zero, their energies agreed within 0.13 meV per atom in nine of ten, but about one magnetic run in fifty ended in another state."}, "notes": ["A learned potential took the relaxation's first steps, and DFT finished it. No distortion of lower symmetry was looked for, except any that an order of spins or orbitals brings, so the crystal may be unstable against one.", "The hull is built from a list of measured and predicted phases of these elements, in the same method. Most of those were relaxed by a learned potential and then loosely by DFT, which in a few left the potential's cell as it was.", "In our tests the cohesive energies of 22 transition metals missed by 0.4 eV per atom on average, and a compound carries its elements' errors in proportion.", "The states at the Fermi level are averaged over about 0.1 eV.", "A label such as Cu1 counts that element's sites, in the structure's order.", "The formation energy is relative to fcc Cu, fcc Al and diamond Si.", "Our list of phases has no other structure of this formula, so none was compared."], "values": {"formation_energy_eV_per_atom": -0.039, "energy_above_hull_meV_per_atom": 37, "cohesive_energy_eV_per_atom": 3.96, "band_gap_eV": 0.0, "states_at_fermi_level_per_eV_per_atom": 0.32, "unenhanced_sommerfeld_coefficient_mJ_per_K2_per_mol_of_atoms": 0.74, "density_g_per_cm3": 8.4, "volume_Å3_per_atom": 11.67, "magnetic_order": "none", "dimensions_of_bonding": 3, "is_polar": true, "nearest_neighbours_Å": {"Cu–Cu": 2.51, "Cu–Si": 2.52, "Cu–Al": 2.53}, "neighbours": {"Cu1, Cu2 and Cu5": "12 Cu at 2.51 to 2.61 Å [anticuboctahedron]", "Cu3": "11 Cu at 2.51 to 2.59 Å and 1 Al at 2.58 Å [cuboctahedron]", "Cu4": "11 Cu at 2.53 to 2.59 Å and 1 Si at 2.55 Å [cuboctahedron]", "Cu6": "2 Si at 2.52 and 2.55 Å, 2 Al at 2.53 and 2.54 Å and 8 Cu at 2.53 to 2.61 Å [anticuboctahedron]", "Cu7": "1 Si at 2.53 Å, 10 Cu at 2.53 to 2.61 Å and 1 Al at 2.54 Å [cuboctahedron]", "Al": "10 Cu (2 at 2.53, 6 at 2.54 and 2 at 2.58 Å) and 2 Si at 2.59 Å [anticuboctahedron]", "Si": "10 Cu (2 at 2.52, 4 at 2.53 and 4 at 2.55 Å) and 2 Al at 2.59 Å [anticuboctahedron]"}, "lowest_mixture_of_other_formulas": [{"formula": "Cu5Al", "space_group": "P-62m", "share_of_atoms": 0.375, "formation_energy_eV_per_atom": -0.137, "structure_is_from": "Alexandria"}, {"formula": "Cu4Si", "space_group": "P2_13", "share_of_atoms": 0.312, "formation_energy_eV_per_atom": -0.081, "structure_is_from": "our own calculations"}, {"formula": "Cu", "share_of_atoms": 0.312}], "energy_above_that_mixture_meV_per_atom": 37}, "structure": {"cell": {"a": 8.262, "b": 5.185, "c": 8.716}, "sites": [["Cu", "2a", 0, 0, 0], ["Cu", "2a", 0, 0, 0.4996], ["Cu", "4c", 0.2454, 0, 0.6716], ["Cu", "4c", 0.2507, 0, 0.1716], ["Cu", "4d", 0, 0.2485, 0.2501], ["Cu", "4e", 0.5, 0.2481, 0.5931], ["Cu", "8f", 0.25, 0.2487, 0.4211], ["Al", "2b", 0.5, 0, 0.8427], ["Si", "2b", 0.5, 0, 0.3441]], "relaxed_in": "r²SCAN", "before_relaxation": {"source": "a calculated one from the Alexandria database", "space_group": "Amm2", "cell": {"a": 8.309, "b": 5.272, "c": 8.863}, "sites": [["Cu", "2a", 0, 0, 0], ["Cu", "2a", 0, 0, 0.4995], ["Cu", "4c", 0.2458, 0, 0.6726], ["Cu", "4c", 0.251, 0, 0.1726], ["Cu", "4d", 0, 0.2483, 0.25], ["Cu", "4e", 0.5, 0.248, 0.5925], ["Cu", "8f", 0.2503, 0.249, 0.422], ["Al", "2b", 0.5, 0, 0.8425], ["Si", "2b", 0.5, 0, 0.3438]]}}, "notes_on_the_results": {"notes": ["The relaxed crystal is itself among the listed phases, one from Alexandria.", "No lower state came from starting with parallel spins."]}, "run_times": {"relaxation_and_ground_state": ["The learned potential PET-MAD, first guess at the structure, which DFT may not use (16 atoms): 15 s on 4 vCPUs (Intel Xeon).", "r²SCAN single point, 2 runs (16 atoms): 30 s (180 k-points, light settings) and 51 s (48 k-points, spin-polarised) on 4 vCPUs (Intel Xeon).", "r²SCAN single point, 3 runs (16 atoms): from 21 s (180 k-points, spin-polarised, light settings) to 56 s (1,200 k-points) on 16 vCPUs (Intel Xeon), summing to 1.7 min.", "r²SCAN relaxation, 2 runs (16 atoms): 28 s (216 k-points, 5 steps) and 2.0 min (1,200 k-points, 6 steps) on 16 vCPUs (Intel Xeon).", "r²SCAN single point with band energies (16 atoms, 256 k-points, bands at 222 k-points): 46 s on 16 vCPUs (Intel Xeon).", "Together these used 85 vCPU-minutes."]}}